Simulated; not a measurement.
{"formula": "Ca3Cu6P5", "space_group": "Pmmn", "property": "Bader charges", "method": {"name": "r²SCAN, with Bader's analysis of the density", "program": "our DFT code", "known_error": "In our tests on over 100 crystals, our DFT code's and VASP's mean charges of an element differed by 0.01 e in the median, and by about 0.3 e at most, in perchlorates, where our DFT code's match a calculation with all the electrons."}, "notes": ["Sites are numbered by element in the order of the structure's list, and are given only where an element's atoms differ by 0.05 e or more.", "A Bader charge is not an oxidation state: in a salt it's usually smaller, and in an alloy it also counts how the atoms share the space.", "Our own script averages the atoms' charges, and gives any maximum of the density on a bond between two like atoms of a non-metal or metalloid to those atoms.", "Electrons between the atoms, as in an electride, count as an atom's unless the density has a maximum there."], "structure": {"origin_choice": 2, "cell": {"a": 3.827, "b": 11.735, "c": 9.919}, "sites": [["Ca", "2a", 0.25, 0.25, 0.2481], ["Ca", "4e", 0.25, 0.5921, 0.2486], ["Cu", "2b", 0.25, 0.75, 0.4962], ["Cu", "2b", 0.25, 0.75, 0.9872], ["Cu", "4e", 0.25, 0.0812, 0.006], ["Cu", "4e", 0.25, 0.5654, 0.6159], ["P", "2a", 0.25, 0.25, 0.8765], ["P", "4e", 0.25, 0.1201, 0.5122], ["P", "4e", 0.25, 0.5792, 0.8522]], "relaxed_in": "r²SCAN", "starting_structure": "a calculated one from the Alexandria database"}, "values": {"mean_charges_e": {"Ca": 1.41, "Cu": 0.14, "P": -1.01}, "charges_of_unlike_sites_e": {"Cu1": 0.11, "Cu2": 0.18, "Cu3": 0.19, "Cu4": 0.09, "P1": -1.18, "P2": -0.85, "P3": -1.1}, "mean_basin_volumes_Å3": {"Ca": 12.8, "Cu": 13.0, "P": 21.2}}, "ground_state": {"method": "r²SCAN", "program": "our DFT code", "energy_above_hull_meV_per_atom": 36, "magnetic_order": "none"}, "run_times": {"this_property": ["Our DFT code, r²SCAN single point with Bader charges (28 atoms, 216 k-points): 94 s on 16 vCPUs (Intel Xeon)."]}}